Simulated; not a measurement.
{"formula": "Lu2O2Se", "space_group": "P-3m1", "property": "Bader charges", "method": {"name": "r²SCAN, with Bader's analysis of the density", "program": "our DFT code", "known_error": "In our tests on over 100 crystals, our DFT code's and VASP's mean charges of an element differed by 0.01 e in the median, and by about 0.3 e at most, in perchlorates, where our DFT code's match a calculation with all the electrons."}, "notes": ["A Bader charge is not an oxidation state: in a salt it's usually smaller, and in an alloy it also counts how the atoms share the space.", "Our own script averages the atoms' charges, and gives any maximum of the density on a bond between two like atoms of a non-metal or metalloid to those atoms.", "The remaining notes are on the crystal's structure and ground state.", "The gap in r²SCAN is typically 20 to 30% too narrow, by our tests."], "values": {"mean_charges_e": {"Lu": 2.11, "O": -1.43, "Se": -1.35}, "mean_basin_volumes_Å3": {"Lu": 12.6, "O": 13.8, "Se": 28.2}}, "structure": {"cell": {"a": 3.742, "c": 6.68}, "sites": [["Lu", "2d", "1/3", "2/3", 0.2915], ["O", "2d", "1/3", "2/3", 0.6257], ["Se", "1a", 0, 0, 0]], "relaxed_in": "r²SCAN", "starting_structure": "a calculated one from the Materials Project"}, "ground_state": {"method": "r²SCAN", "program": "our DFT code", "energy_above_hull_meV_per_atom": 0, "magnetic_order": "none"}, "run_times": {"this_property": ["Our DFT code, r²SCAN single point with Bader charges (5 atoms, 576 k-points): 18 s on 4 vCPUs (Intel Xeon)."]}}